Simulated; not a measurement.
{"step": "AlH3(N(CH3)3)* → AlH2(N(CH3)3)* + H*", "covered_by": "acac*, 4 in the cell, or 2.4 a nm²", "abbreviations": {"acac": "acetylacetonate, C5H7O2"}, "face": "NiAl(110)", "about": "Part of a network of reactions for the thermal atomic layer deposition of NiAl on itself. The slab was cut from the crystal at rev-vdW-DF2's lattice (a = 2.881 Å), and is 6.2 Å thick, with its lowest 50% of atoms held and Al and Ni outermost. In rev-vdW-DF2 it had the lowest surface energy of 8 endings of 5 low-index faces that aren't polar, each in its smallest cell, at chemical potentials midway between those of the film's equilibria with its two neighbouring solids. In rev-vdW-DF2's tests of this slab with Cl, CO and an adatom, a finer k-mesh than the energies' moved an energy of adsorption by up to 0.02 eV (1.2%), a wider cell (where the site was the same) by 0.01 eV (1.1%), and more held layers by 0.04 eV (2.9%), where the percentages are of those energies' mean size.", "method": "Plane-wave PAW DFT in our DFT code. rev-vdW-DF2 made the structures and vibrations, from starts that learned potentials proposed, and r²SCAN+rVV10, optB88-vdW and RPBE are single points on those structures. optB88-vdW is close kin to rev-vdW-DF2, so their agreement shows little. RPBE has no dispersion, so it binds large fragments too weakly, to the slab and to each other. A star marks what is adsorbed. Energies are electronic, with no zero-point energy unless they say so. PET-MAD ran with D3 dispersion. The slab is Al56Ni56, with its lowest 56 atoms held, in a cell of 1.64 nm² by 25 Å, with a dipole correction. Its k-mesh is 2×2 shifted for structures and 3×3 for energies, which are extrapolated from a Gaussian smearing of 0.2 eV. Each energy had a search for lower electronic states. rev-vdW-DF2's also tested for a magnet, and the other methods have spin only where it found one. In a bond or a structure the slab's atoms are marked (s) and the layer's (l), and z is from the slab's highest atom under the layer alone. Atoms count as bonded within 1.22 times the sum of their covalent radii plus 0.1 Å, and hollows of different stacking aren't told apart. Wavenumbers are with the slab held still, so by the reduced mass the stretch of a bond to one of its atoms is too low, by up to about half where that atom is much the lighter. The layer is held still too, so the stretch of a heavy atom's bond to one of its light atoms can be several times too low. The layer's copies are spectators, and whatever the equation names is added to them. Every structure has that same count, which stay whole on the slab but are arranged anew, and its energy is taken against the layer alone, as its own search arranged it, which needn't be the lowest way. What is added can squeeze the spectators into the rest of a small cell, which can cost more than on a wide face at this coverage. Only a metal atom that is added, bare or in a complex, may bond to spectators, and not if one of its ligands is their like. Any other bond to one counts as another species, and so as another step. Whether such a layer would form, or last at a process's temperature, isn't tested here. Each reactant and product is at its lowest found, in a cell of its own with the whole layer. But AlH3(N(CH3)3)* was sought by landing the free molecule, so a lower form may lie behind a barrier. A path may pass through such a form, and the values still count from the given one.", "the_layer_alone_in_rev-vdW-DF2": {"copies_by_their_bonds": {"O to 1 Al (×2)": 4}}, "search": "The learned potential PET-MAD began 18 scans and 40 guesses with the bonds half made, tried tops in 64 further arrangements of the spectators, and refined the lowest. DFT tried 3 of its lowest paths, and a lower one may exist. Moves between sites, of the spectators too, are taken to be faster than the step.", "known_errors": ["Against 15 barriers of small molecules on Ru, Rh, Ir and NiAl, derived from measurements (three are those of functionals that match molecular beams, one of them RPBE), the mean absolute error was 0.41 eV (46% of the mean size) in rev-vdW-DF2, 0.50 (55%) in r²SCAN+rVV10, 0.35 (39%) in optB88-vdW and 0.16 (18%) in RPBE. On average rev-vdW-DF2 put the 7 from the gas 0.56 eV (77%) too low, the 5 splittings on the surface 0.29 eV (31%) too low and the 3 recombinations 0.28 eV (22%) too high. In rev-vdW-DF2, 29 differences between them of over 0.2 eV (0.87 on average) were 58% off, and 86% had the right sign. So rev-vdW-DF2 missed our pass mark (0.2 eV and 25%, with differences under 50% off and 85% right in sign). RPBE met it. Trends between faces are barely tested. No measured case had a halogen, a precursor or a large ligand, or was on Mo or a silicide.", "In all 26 whole reactions that were checked against tabulated enthalpies (of metal halides, carbonyls and RuO₄), all four methods put the way from the gaseous precursor to the film too far uphill, by a mean 1.6 to 1.9 eV a molecule (47% to 57% of the mean size). Their spread doesn't show this error, and how it's shared among the steps is unknown.", "That check is of clean faces. Among spectators only two values were checked, water's binding among O on Ru and CO's barrier to burning among O on Rh (with 0.44 of a layer, against the measured 0.5), and the mean absolute error was 0.18 eV (20% of the mean size) in rev-vdW-DF2, 0.33 (37%) in r²SCAN+rVV10, 0.18 (21%) in optB88-vdW and 0.27 (30%) in RPBE. These are too few for a pass.", "A lower arrangement may exist. A fragment that is no step's reactant has seldom had such a start.", "Of 161 random states and tops on covered faces, a search twice as long from another seed found one lower by over 0.1 eV for 29 (18%), by 1.12 eV at most, and only a higher one for 25. It found one for 1 of the 2 that had none.", "In 14 random cases with no spin in the narrower cells, VASP's r²SCAN+rVV10 gave the saddles' heights over their two ends within 0.008 eV of this program's on average (1.0% of their mean size), and 0.04 eV at worst."], "outcome": "The top is a saddle that was converged on DFT's forces, with a negative curvature along its mode. DFT relaxations from its two sides gave the structures before and after it. Those could stop at 0.05 eV/Å, so either may be a shelf and no true minimum.", "top_above_the_reactants_eV": {"covered": {"rev-vdW-DF2": 0.25, "r²SCAN+rVV10": 0.24, "optB88-vdW": 0.28, "RPBE": 0.26, "range": "0.04 eV, 16% of their mean size (0.04 eV without RPBE)"}, "clean": {"rev-vdW-DF2": 0.1, "r²SCAN+rVV10": 0.09, "optB88-vdW": 0.12, "RPBE": 0.1}}, "top_above_the_free_molecule_eV": {"covered": {"rev-vdW-DF2": -1.54, "r²SCAN+rVV10": -1.93, "optB88-vdW": -1.5, "RPBE": 0.35, "range": "2.28 eV, 171% of their mean size (0.43 eV without RPBE)", "signs": "differ, but only by RPBE's"}, "clean": {"rev-vdW-DF2": -1.85, "r²SCAN+rVV10": -2.26, "optB88-vdW": -1.71, "RPBE": -0.95}}, "rise_of_the_top_from_the_clean_face_eV": {"rev-vdW-DF2": 0.3, "r²SCAN+rVV10": 0.33, "optB88-vdW": 0.21, "RPBE": 1.3, "range": "1.09 eV, 204% of their mean size (0.12 eV without RPBE)", "signs": "agree"}, "entrance": "PET-MAD pressed the molecule through the layer onto the slab and lifted it off in several ways, and DFT relaxed only the highest point of the lowest one or two, with the height of its centre held and springs that keep its bonds from stretching far, which can raise it. A point whose layer then moved by over 0.8 Å is passed over, so the easiest way in may be lower. It lay 3.5 Å from the slab, and at -0.20 eV against the free molecule in rev-vdW-DF2. So no clear barrier over the gas was seen, but the potential may hide one further in. The layer moved by up to 0.6 Å in that relaxation, so a point further in may lie higher.", "rates": {"about": "By transition-state theory, at kT/h over the highest in free energy of the top and the two sides, with no tunnelling, diffusion or count of equivalent paths. Where two fragments meet, a constant is per site, and is to be multiplied by both coverages. The adsorbate's atoms vibrate harmonically on a rigid slab, with imaginary modes and those under 50 cm⁻¹ raised to that, which understates the entropy of what is loosely bound. They leave out the layer's own vibrations and the entropy of its arrangements. The products apart have no energy here, so no rise to them is counted.", "°C": [200, 300, 400], "forward": {"rev-vdW-DF2_zero_point_change_to_the_top_eV": -0.08, "rev-vdW-DF2_prefactor_over_the_top_at_300_°C_per_s": "1.1e+13", "log10_rate_constant_per_s": {"rev-vdW-DF2": [11.2, 11.6, 11.8], "r²SCAN+rVV10": [11.2, 11.6, 11.9], "optB88-vdW": [10.8, 11.3, 11.6], "RPBE": [11.1, 11.5, 11.8], "range": [0.4, 0.3, 0.3], "range_without_RPBE": [0.4, 0.3, 0.3]}}, "from_the_gas": {"about": "Of an ideal gas that is trapped at every collision, and then either leaves or takes this step, on 15 sites a nm². It assumes a free way to where the path begins, which may be a ready hole in the layer, so the real chance may be orders of magnitude lower.", "collisions_per_site_and_s_at_10_Pa": [8600.0, 7800.0, 7200.0], "log10_chance_per_collision_if_the_way_in_is_free": {"rev-vdW-DF2": [0.0, 0.0, 0.0], "r²SCAN+rVV10": [0.0, 0.0, 0.0], "optB88-vdW": [0.0, 0.0, 0.0], "RPBE": [-9.7, -8.9, -8.3], "range": [9.7, 8.9, 8.3], "range_without_RPBE": [0.0, 0.0, 0.0]}}}, "in_rev-vdW-DF2": {"apart": {"AlH3(N(CH3)3)*": "Al to 2 Al and 2 Ni; H to 1 Ni (×2); H to 1 Al; Al to a spectator's O", "H*": "H to 1 Al and 2 Ni"}, "along_the_path": {"before": {"eV_against_the_top_on_the_structures_mesh": -0.23, "parting_Al1–H16_Å": 1.79, "bonded": "Al to 2 Al and 2 Ni; H to 1 Ni (×2); H to 1 Al; Al to a spectator's O"}, "top": {"eV_against_the_top_on_the_structures_mesh": 0.0, "parting_Al1–H16_Å": 2.62, "bonded": "Al to 2 Al and 2 Ni; H to 1 Ni; H to 1 Al and 1 Ni; H to 1 Al; Al to a spectator's O"}, "after": {"eV_against_the_top_on_the_structures_mesh": -0.09, "parting_Al1–H16_Å": 3.11, "bonded": "Al to 2 Al and 2 Ni; H to 1 Ni; H to 1 Al and 2 Ni; H to 1 Al; Al to a spectator's O"}}, "at_the_top": {"bonds_to_the_slab_Å": {"Al1–Ni(s)": [2.39, 2.44], "Al1–Al(s)": [2.71, 2.8], "H15–Ni(s)": [1.58], "H16–Ni(s)": [1.56], "H16–Al(s)": [2.01], "H17–Al(s)": [1.71]}, "own_bonds_Å": {"Al1–N6": 2.09, "C2–N6": 1.48, "N6–C7": 1.49, "N6–C11": 1.49, "Al1–H15": 1.81, "Al1–H17": 1.84}, "bader_charge_e": 0.37, "bader_charges_e": {"Al1": 2.11, "C2": 0.29, "N6": -1.12, "C7": 0.28, "C11": 0.27}, "work_function_eV": {"the_layer_alone": 3.18, "with_it": 2.6}, "wavenumbers_cm-1": "409i 66 67 119 152 164 216 257 278 294 315 331 367 421 425 470 514 539 675 807 955 977 982 1033 1035 1085 1089 1213 1222 1227 1382 1389 1419 1427 1427 1430 1446 1450 1454 1463 1530 1533 2914 2917 2928 2999 3013 3024 3035 3059 3091", "to_the_nearest_spectators_Å": ["Al1–O(l) 1.92", "H12–H(l) 2.26", "H9–H(l) 2.47"], "structure_Å": "Al1 0.00 0.00 1.49; C2 0.55 1.06 4.27; H3 -0.47 1.43 4.35; H4 0.96 0.88 5.28; H5 1.18 1.81 3.76; N6 0.57 -0.20 3.49; C7 -0.38 -1.17 4.09; H8 -1.40 -0.76 4.04; H9 -0.34 -2.10 3.51; H10 -0.10 -1.37 5.14; C11 1.95 -0.75 3.55; H12 2.64 -0.08 3.01; H13 2.26 -0.83 4.61; H14 1.98 -1.73 3.07; H15 -1.40 -1.09 1.17; H16 1.70 1.88 0.82; H17 0.89 -1.62 1.45; Al(s) 1.25 -1.70 -0.22; Al(s) -1.27 1.80 -0.23; Ni(s) 1.22 0.94 -0.34; Ni(s) -1.33 -0.81 -0.38; Al(s) 1.12 3.43 -0.31; O(l) -1.17 1.49 1.83; H(l) 4.17 1.26 3.99; H(l) -2.41 -3.45 3.56"}}, "notes": ["Some of the clean face's values are from a cell of another width."], "run_times": ["a search for a fragment's layers with the learned potential PET-MAD (224 atoms): 5,037 s on 16 vCPUs (AMD EPYC).", "anneals by molecular dynamics, and relaxations with a learned potential, and not DFT (168 atoms): 86 s on one shared H100.", "relaxations with a learned potential, and not DFT (168 atoms): 3 s on one shared H100.", "rev-vdW-DF2 relaxation of a slab in our DFT code, 4 runs (168 atoms): 335 to 505 s each on 16 vCPUs (AMD EPYC).", "rev-vdW-DF2 single point on a slab in our DFT code, with a search for lower electronic states, 4 runs (168 to 185 atoms): 97 to 1,353 s each on 16 vCPUs (AMD EPYC, Intel Xeon).", "a search for a fragment's poses with the learned potential PET-MAD (129 atoms): 1,494 s on 16 vCPUs (Intel Xeon).", "a search for a step's saddles with the learned potential PET-MAD, 2 runs (129 to 185 atoms): 908 to 2,781 s each on 16 vCPUs (AMD EPYC, Intel Xeon).", "a search for a fragment's poses among spectators with the learned potential PET-MAD (185 atoms): 2,882 s on 16 vCPUs (AMD EPYC).", "rev-vdW-DF2 search for a saddle and its ends in our DFT code, with the learned potential PET-MAD choosing the steps (185 atoms): 3,294 s on 16 vCPUs (Intel Xeon).", "r²SCAN+rVV10 single point on a slab in our DFT code, with a search for lower electronic states, 2 runs (168 to 185 atoms): 366 to 484 s each on 16 vCPUs (AMD EPYC, Intel Xeon).", "optB88-vdW single point on a slab in our DFT code, with a search for lower electronic states, 2 runs (168 to 185 atoms): 328 to 362 s each on 16 vCPUs (Intel Xeon).", "RPBE single point on a slab in our DFT code, with a search for lower electronic states, 2 runs (168 to 185 atoms): 62 to 88 s each on 16 vCPUs (AMD EPYC).", "rev-vdW-DF2 force constants of an adsorbate by finite differences in our DFT code, 3 runs (185 atoms): 1,134 to 2,266 s each on 16 vCPUs (AMD EPYC, Intel Xeon)."]}